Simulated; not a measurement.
{"step": "Ru(CO)5* → Ru(CO)4* + CO*", "face": "RuAl(100)", "about": "Part of a network of reactions for the thermal atomic layer deposition of RuAl on itself. The slab was cut from the crystal at rev-vdW-DF2's lattice (a = 2.993 Å), and is 8.8 Å thick, with its lowest 57% of atoms held and Al outermost. In rev-vdW-DF2 it had the lowest surface energy of 8 endings of 5 low-index faces that aren't polar, each in its smallest cell, at chemical potentials midway between those of the film's equilibria with its two neighbouring solids. In rev-vdW-DF2's tests of this slab with Cl, CO and an adatom, a finer k-mesh than the energies' moved an energy of adsorption by up to 0.02 eV (0.9%), a wider cell (where the site was the same) by 0.02 eV (0.9%), and more held layers by 0.02 eV (1.2%), where the percentages are of those energies' mean size.", "method": "Plane-wave PAW DFT in our DFT code. rev-vdW-DF2 made the structures and vibrations, from starts that learned potentials proposed, and r²SCAN+rVV10, optB88-vdW and RPBE are single points on those structures. optB88-vdW is close kin to rev-vdW-DF2, so their agreement shows little, and RPBE has no dispersion, so it binds large fragments too weakly. A star marks what is adsorbed. Each fragment is alone in its cell on a clean face, where a film that grows is crowded and rough. Energies are electronic, with no zero-point energy unless they say so. The slab is Al72Ru54, with its lowest 72 atoms held, in a cell of 1.61 nm² by 27.5 Å, with a dipole correction. Its k-mesh is 2×2 shifted for structures and 3×3 for energies, which are extrapolated from a Gaussian smearing of 0.2 eV. Each energy had a search for lower electronic states. rev-vdW-DF2's also tested for a magnet, and the other methods have spin only where it found one. Wavenumbers are with the slab held still, so by the reduced mass the stretch of a bond to one of its atoms is too low, by up to about half where that atom is much the lighter. Reactants and products are each at their lowest found, and apart, from runs that aren't among those timed here. For a metal complex that any cycle doses, a whole silane, H2, O2, O3 and N2O, that is only among the forms in which it lands from the gas. Free molecules and solids were relaxed in rev-vdW-DF2 too, in cells and meshes of their own, and each method has one cutoff for them and the slab. Atoms count as bonded within 1.22 times the sum of their covalent radii plus 0.1 Å, and hollows of different stacking aren't told apart.", "search": "The learned potential PET-MAD began 18 scans and 40 guesses with the bonds half made, and refined the lowest, which it also tried at 24 other places. Another learned potential climbed from 32 copies of the lowest tops. DFT tried 2 of the lowest paths, and a lower one may exist. Moves between sites and conformers are taken to be faster than the step. One calculator jumped between all these structures, which is the likely cause of any warning on its trajectory's energy.", "known_errors": ["Against 15 barriers of small molecules on Ru, Rh, Ir and NiAl, derived from measurements (three are those of functionals that match molecular beams, one of them RPBE), the mean absolute error was 0.41 eV (46% of the mean size) in rev-vdW-DF2, 0.50 (55%) in r²SCAN+rVV10, 0.35 (39%) in optB88-vdW and 0.16 (18%) in RPBE. On average rev-vdW-DF2 put the 7 from the gas 0.56 eV (77%) too low, the 5 splittings on the surface 0.29 eV (31%) too low and the 3 recombinations 0.28 eV (22%) too high. In rev-vdW-DF2, 29 differences between them of over 0.2 eV (0.87 on average) were 58% off, and 86% had the right sign. So rev-vdW-DF2 missed our pass mark (0.2 eV and 25%, with differences under 50% off and 85% right in sign). RPBE met it. Trends between faces are barely tested. No measured case had a halogen, a precursor or a large ligand, or was on Mo or a silicide.", "In all 26 whole reactions that were checked against tabulated enthalpies (of metal halides, carbonyls and RuO₄), all four methods put the way from the gaseous precursor to the film too far uphill, by a mean 1.6 to 1.9 eV a molecule (47% to 57% of the mean size). Their spread doesn't show this error, and how it's shared among the steps is unknown.", "A random 162 steps were searched again on PET-MAD alone, about three times as hard and from another seed. In rev-vdW-DF2 its top was over 0.1 eV lower (about 14% of a typical barrier) in 24, and that much higher in 11. Only 10 of the lower ones were converged saddles that lead to the products, and those were at most 0.5 eV lower.", "As a test of the program alone, VASP made r²SCAN+rVV10 single points on the same structures for 1099 steps of smaller fragments without spin. Its barriers differed from our DFT code's by a mean 0.004 eV (0.6% of their mean size), and by at most 0.03."], "outcome": "The top is a saddle that was converged on DFT's forces, with a negative curvature along its mode. DFT relaxations from its two sides gave the structures before and after it. Those could stop at 0.05 eV/Å, so either may be a shelf and no true minimum.", "top_above_the_reactants_eV": {"rev-vdW-DF2": 0.28, "r²SCAN+rVV10": 0.5, "optB88-vdW": 0.13, "RPBE": -0.24, "range": "0.74 eV, 257% of their mean size (0.37 eV without RPBE)"}, "top_above_the_free_molecule_eV": {"rev-vdW-DF2": -1.9, "r²SCAN+rVV10": -1.81, "optB88-vdW": -2.03, "RPBE": -0.65, "range": "1.38 eV, 86% of their mean size (0.22 eV without RPBE)", "signs": "agree"}, "reaction_energy_eV": {"rev-vdW-DF2": -0.32, "r²SCAN+rVV10": -0.12, "optB88-vdW": -0.45, "RPBE": -1.0, "range": "0.88 eV, 186% of their mean size (0.33 eV without RPBE)", "signs": "agree"}, "rates": {"about": "By transition-state theory, at kT/h over the highest in free energy of the top and the two sides, with no tunnelling, diffusion or count of equivalent paths. Where two fragments meet, a constant is per site, and is to be multiplied by both coverages. The adsorbate's atoms vibrate harmonically on a rigid slab, with imaginary modes and those under 50 cm⁻¹ raised to that, which understates the entropy of what is loosely bound.", "°C": [200, 300, 400], "forward": {"rev-vdW-DF2_zero_point_change_to_the_top_eV": -0.03, "rev-vdW-DF2_prefactor_over_the_top_at_300_°C_per_s": "4.0e+14", "log10_rate_constant_per_s": {"rev-vdW-DF2": [11.8, 12.4, 12.8], "r²SCAN+rVV10": [9.4, 10.4, 11.1], "optB88-vdW": [13.0, 13.1, 13.1], "RPBE": [13.0, 13.1, 13.1], "range": [3.6, 2.7, 2.0], "range_without_RPBE": [3.6, 2.7, 2.0]}}, "backward": {"rev-vdW-DF2_zero_point_change_to_the_top_eV": -0.02, "rev-vdW-DF2_prefactor_over_the_top_at_300_°C_per_s": "8.9e+11", "log10_rate_constant_per_s": {"rev-vdW-DF2": [5.8, 6.9, 7.6], "r²SCAN+rVV10": [5.5, 6.6, 7.4], "optB88-vdW": [5.6, 6.4, 7.0], "RPBE": [-0.3, 1.5, 2.8], "range": [6.1, 5.4, 4.8], "range_without_RPBE": [0.3, 0.5, 0.6]}}, "from_the_gas": {"about": "Of an ideal gas that is trapped at every collision, and then either leaves or takes this step, on 15 sites a nm².", "collisions_per_site_and_s_at_10_Pa": [5200.0, 4700.0, 4400.0], "log10_chance_per_collision": {"rev-vdW-DF2": [0.0, 0.0, 0.0], "r²SCAN+rVV10": [0.0, 0.0, 0.0], "optB88-vdW": [0.0, 0.0, 0.0], "RPBE": [-2.6, -3.2, -3.7], "range": [2.6, 3.2, 3.7], "range_without_RPBE": [0.0, 0.0, 0.0]}}}, "in_rev-vdW-DF2": {"apart": {"Ru(CO)5*": "Ru to 2 Al; C to 4 Al and 1 Ru (×2); O to 2 Al (×2)", "Ru(CO)4*": "Ru to 4 Al; C to 1 Al (×2)", "CO*": "C to 1 Al"}, "along_the_path": {"before": {"eV_against_the_top_on_the_structures_mesh": -0.05, "parting_Ru1–C10_Å": 2.09, "bonded": "Ru to 4 Al; C to 1 Al (×4)"}, "top": {"eV_against_the_top_on_the_structures_mesh": 0.0, "parting_Ru1–C10_Å": 2.49, "bonded": "Ru to 4 Al; C to 1 Al (×4)"}, "after": {"eV_against_the_top_on_the_structures_mesh": -0.12, "parting_Ru1–C10_Å": 3.29, "bonded": "Ru to 4 Al; C to 1 Al (×3)"}}, "at_the_top": {"bonds_to_the_slab_Å": {"Ru1–Al(s)": [2.81, 2.92, 2.92, 3.08], "C4–Al(s)": [2.14], "C6–Al(s)": [2.33], "C8–Al(s)": [2.14], "C10–Al(s)": [2.04]}, "own_bonds_Å": {"Ru1–C2": 1.88, "C2–O3": 1.15, "Ru1–C4": 2.08, "C4–O5": 1.18, "Ru1–C6": 1.94, "C6–O7": 1.17, "Ru1–C8": 2.08, "C8–O9": 1.18, "Ru1–C10": 2.49, "C10–O11": 1.17}, "bader_charge_e": -2.17, "bader_charges_e": {"Ru1": 0.42, "C2": 0.99, "O3": -1.09, "C4": 0.43, "O5": -1.09, "C6": 0.57, "O7": -1.11, "C8": 0.43, "O9": -1.09, "C10": 0.47, "O11": -1.1}, "work_function_eV": {"clean": 3.39, "with_it": 4.66}, "largest_move_of_a_slab_atom_Å": 0.14, "wavenumbers_cm-1": "97i 39 40 43 52 61 64 74 98 114 140 183 188 231 283 297 348 350 357 375 387 401 407 432 472 501 551 556 1742 1788 1808 1848 2018", "structure_Å": "Ru1 0.00 0.00 2.15; C2 0.00 -0.41 3.99; O3 0.00 -0.64 5.12; C4 2.07 -0.11 2.28; O5 2.90 -0.16 3.12; C6 0.00 1.92 2.42; O7 0.00 2.87 3.11; C8 -2.07 -0.12 2.28; O9 -2.90 -0.16 3.12; C10 0.00 -2.49 2.16; O11 0.00 -3.16 3.13; Al(s) 0.00 1.92 0.09; Al(s) 2.11 -0.18 0.14; Al(s) -2.11 -0.18 0.14; Al(s) 0.00 -2.33 0.13"}}, "notes": ["Whatever has over nine atoms other than H is in a wider cell than the rest. Each energy is taken against its own cell's clean slab.", "In RPBE the top lies below the reactants or the products, so the barrier is only the rise to the higher of those."], "run_times": ["a search for a fragment's poses with the learned potential PET-MAD (137 atoms): 2,208 s on 16 vCPUs (AMD EPYC).", "a search for a step's saddles with the learned potential PET-MAD (137 atoms): 2,144 s on 16 vCPUs (AMD EPYC).", "rev-vdW-DF2 search for a saddle and its ends in our DFT code, with the learned potential PET-MAD choosing the steps (137 atoms): 4,802 s on 16 vCPUs (AMD EPYC).", "rev-vdW-DF2 relaxation of a slab in our DFT code (126 atoms): 84 s on 16 vCPUs (AMD EPYC).", "rev-vdW-DF2 single point on a slab in our DFT code, with a search for lower electronic states, 3 runs (126 to 137 atoms): 52 to 442 s each on 16 vCPUs (AMD EPYC).", "r²SCAN+rVV10 single point on a slab in our DFT code, with a search for lower electronic states, 2 runs (126 to 137 atoms): 300 to 325 s each on 16 vCPUs (AMD EPYC).", "optB88-vdW single point on a slab in our DFT code, with a search for lower electronic states, 2 runs (126 to 137 atoms): 91 to 107 s each on 16 vCPUs (AMD EPYC).", "RPBE single point on a slab in our DFT code, with a search for lower electronic states, 2 runs (126 to 137 atoms): 63 to 87 s each on 16 vCPUs (AMD EPYC).", "searches for saddles and their ends with a learned potential, and not DFT (137 atoms): 45 s on one shared H100.", "rev-vdW-DF2 force constants of an adsorbate by finite differences in our DFT code, 2 runs (137 atoms): 894 to 1,027 s each on 16 vCPUs (AMD EPYC)."]}